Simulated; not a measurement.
{"formula": "Mg2Pd3Cu", "space_group": "P4/mmm", "property": "relaxed structure and formation energy", "method": {"name": "r²SCAN", "program": "dft", "known_error": "On alloys and other crystals with few anions or none in our tests, it missed measured formation enthalpies by 0.05 eV per atom and volumes by 1.5% on average. Its competing phases and elements may have used any of our builds. Put on one zero, their energies agreed within 0.13 meV per atom in nine of ten, but about one magnetic run in fifty ended in another state."}, "notes": ["The hull is built from a list of measured and predicted phases of these elements, in the same method. Most of those were relaxed by a learned potential and then loosely by DFT, which in a few left the potential's cell as it was.", "In our tests the cohesive energies of 22 transition metals missed by 0.4 eV per atom on average, and a compound carries its elements' errors in proportion.", "The states at the Fermi level are averaged over about 0.1 eV.", "A label such as Pd1 counts that element's sites, in the structure's order.", "The formation energy is relative to hcp Mg, fcc Pd (ferromagnetic in r²SCAN, unlike the real metal; the moments lower that metal by about 10 meV per Pd atom) and fcc Cu."], "caution": "Some of these results are doubtful; see the notes after them.", "structure": {"cell": {"a": 3.125, "c": 9.064}, "sites": [["Mg", "2g", 0, 0, 0.1768], ["Pd", "1c", 0.5, 0.5, 0], ["Pd", "2h", 0.5, 0.5, 0.3448], ["Cu", "1b", 0, 0, 0.5]], "relaxed_in": "r²SCAN", "before_relaxation": {"source": "a calculated one from the Alexandria database", "space_group": "P4/mmm", "cell": {"a": 3.039, "c": 9.931}, "sites": [["Mg", "2g", 0, 0, 0.1762], ["Pd", "1c", 0.5, 0.5, 0], ["Pd", "2h", 0.5, 0.5, 0.3458], ["Cu", "1b", 0, 0, 0.5]]}}, "values": {"formation_energy_eV_per_atom": -0.547, "energy_above_hull_meV_per_atom": 13, "cohesive_energy_eV_per_atom": 3.82, "band_gap_eV": 0.0, "states_at_fermi_level_per_eV_per_atom": 0.29, "unenhanced_sommerfeld_coefficient_mJ_per_K2_per_mol_of_atoms": 0.68, "density_g_per_cm3": 8.1, "volume_Å3_per_atom": 14.75, "magnetic_order": "none", "dimensions_of_bonding": 3, "is_polar": false, "nearest_neighbours_Å": {"Pd–Cu": 2.62, "Mg–Pd": 2.68}, "neighbours": {"Mg": "8 Pd (4 at 2.68 and 4 at 2.73 Å), 1 Cu at 2.93 Å and 5 Mg (4 at 3.12 and 1 at 3.20 Å)", "Pd1": "8 Mg at 2.73 Å and 6 Pd (4 at 3.12 and 2 at 3.13 Å)", "Pd2": "4 Cu at 2.62 Å, 4 Mg at 2.68 Å and 6 Pd (1 at 2.81, 4 at 3.12 and 1 at 3.13 Å)", "Cu": "8 Pd at 2.62 Å and 2 Mg at 2.93 Å"}, "shortest_distances_of_other_pairs_Å": {"Cu–Cu": 3.12}, "lowest_mixture_of_other_formulas": [{"formula": "MgPd2Cu", "space_group": "Fm-3m", "share_of_atoms": 0.667, "formation_energy_eV_per_atom": -0.477, "structure_is_by_analogy": true}, {"formula": "MgPd", "space_group": "Pm-3m", "share_of_atoms": 0.333, "formation_energy_eV_per_atom": -0.717, "structure_is_from": "the Materials Project"}], "energy_above_that_mixture_meV_per_atom": 11}, "notes_on_the_results": {"notes": ["DFT reaches this structure both by itself and after a learned potential has taken the relaxation's first steps. No distortion of lower symmetry was looked for, except any that an order of spins or orbitals brings, so the crystal may be unstable against one.", "In a separate calculation of its elastic constants at 0 K, a strain lowered the structure's energy, so it came out mechanically unstable. These values are for it undistorted.", "The crystal lies 13 meV per atom above another structure of this formula, one from Alexandria in space group P-3m1. That structure has a formation energy of −0.560 eV per atom and 14.6 Å³ per atom, and is listed with 6 atoms in its primitive cell. On its own mesh of k-points, that structure's gap is zero in r²SCAN.", "No lower state came from starting with parallel spins."]}, "run_times": {"relaxation_and_ground_state": ["The learned potential PET-MAD, first guess at the structure, which DFT may not use (6 atoms): 11 s on 4 vCPUs (AMD EPYC).", "r²SCAN single point, 6 runs (6 atoms): from 6 s (384 k-points, light settings) to 23 s (968 k-points) on 4 vCPUs, summing to 66 s.", "r²SCAN relaxation, 3 runs (6 atoms): from 7 s (144 k-points, 4 steps) to 13 s (243 k-points, 8 steps) on 4 vCPUs, summing to 33 s.", "r²SCAN single point with band energies (6 atoms, 486 k-points, bands at 234 k-points): 17 s on 4 vCPUs (AMD EPYC).", "Together these used 8.5 vCPU-minutes."]}}